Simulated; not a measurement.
{"material": "amorphous Si₈₆Mg₁₄ oxide", "family": "silicate glasses and oxynitrides", "design": {"base": "Si", "second": "Mg", "second_percent": 14, "third": null, "third_percent": 0, "fourth": null, "fourth_percent": 0, "nitrogen": 0}, "nominal_atomic_percent": {"Mg": 4.9, "O": 65.03, "Si": 30.07}, "method": "The learned potential PET-MAD-S 1.6 cooled 6 melts of about 100 atoms (starting temperature 4300 to 4500 K) at 94 to 98 K/ps, with its pressure corrected to DFT's, to 45% of their starting temperature, and then to 300 K in a few ps. r²SCAN+rVV10 then relaxed each glass's atoms and volume at 0 K. Springs kept the hot anions from pairing. So fast a quench leaves more disorder than a real glass has, and the composition may really crystallise or unmix. VASP then calculated the cells in r²SCAN+rVV10 at one k-point, without spin. A cell counts as relaxed if no force is over 0.15 eV/Å. A learned potential proposes how the ions follow a strain or a field, and directions in which it slides are pinned. That can leave one cell's modulus a fifth too high. The moduli are Voigt's averages, an upper bound. Neighbours are counted within 1.32 times the cation's usual distance to its three nearest anions, and their means are over the cations. The mean bond length averages each kind of bond's median. The formation energy is from the elements' crystals and molecules, whose runs had their own cutoff and k-meshes, with no correction. The electrons' responses are plain r²SCAN's. The spectrum is of independent electrons on a finer mesh, with the empty bands raised by HSE06's shift. Tauc's line is fitted where α is 30,000 to 200,000 per cm, and no gap is given where it ends well below the cells' lowest transitions. The index is at 633 nm, from ε∞ in a finite field, with that spectrum's dispersion.", "check_against_measurements": {"summary": "Against measurements on dense films and bulk glasses of oxides and oxynitrides, this method's mean error, and its root-mean-square error in a change, were: density 1% low and 5% (45 cases); Young's modulus 18% low and 21% (29 cases); index 1% high and 3% (34 cases); dielectric constant κ 3% low and 37% (76 cases); Tauc gap 13% low and 23% (31 cases, and 1 with no value). Over amorphous materials of all sorts, they were 1% high and 2% for 50 bond lengths, and 1% high and 13% for 53 coordination numbers. No formation energy or thermal conductivity was compared.", "properties": {"density": {"bar": "met", "least_change_taken_as_resolved": "12%"}, "Young's modulus": {"bar": "missed, with an error in a change of 21% (23% among films), against a bar of 11% and 64% for predicting no change", "least_change_taken_as_resolved": "26%"}, "refractive index": {"bar": "missed, with an error in a change of 4.1% among films, against a bar of 3.5% and 19% for predicting no change", "least_change_taken_as_resolved": "7%"}, "dielectric constant κ": {"bar": "missed, with an error in a change of 37% (45% among films), against a bar of 15% and 90% for predicting no change", "least_change_taken_as_resolved": "45%"}, "Tauc gap": {"bar": "missed, with an error in a change of 23%, against a bar of 9% and 39% for predicting no change", "least_change_taken_as_resolved": "26%"}, "mean bond length": {"bar": "missed, with an error in a change of 2.7% among films, against a bar of 2% and 22% for predicting no change", "least_change_taken_as_resolved": "4%"}, "mean coordination number": {"bar": "missed, with an error in a change of 13% (15% among films), against a bar of 10% and 69% for predicting no change", "least_change_taken_as_resolved": "17%"}}}, "density_g_per_cm3": {"mean": 2.323, "standard_error": 0.015, "cells": 6}, "youngs_modulus_gpa": {"mean": 68.215, "standard_error": 3.534, "cells": 6}, "refractive_index": {"mean": 1.488, "standard_error": 0.004, "cells": 4}, "static_dielectric_constant": {"mean": 4.46, "standard_error": 0.057, "cells": 4}, "tauc_gap_ev": {"mean": 6.977, "standard_error": 0.049, "cells": 4}, "mean_coordination": {"mean": 4.062, "standard_error": 0.011, "cells": 6}, "mean_bond_length_angstrom": {"mean": 1.681, "standard_error": 0.004, "cells": 6}, "formation_energy_ev_per_atom": {"mean": -2.947, "standard_error": 0.006, "cells": 6}, "reuss_lower_bound_on_youngs_modulus_gpa": 59.105, "neighbours": {"Mg": {"O": {"number": 4.433, "median_distance_angstrom": 2.004}}, "O": {"Mg": {"number": 0.341, "median_distance_angstrom": 2.004}, "Si": {"number": 1.846, "median_distance_angstrom": 1.621}}, "Si": {"O": {"number": 4.0, "median_distance_angstrom": 1.621}}}, "spectrum": {"note": "Near and below the gap it includes the defect states that so fast a quench leaves.", "photon_energy_ev": [6.0, 6.5, 7.0, 7.5, 8.0, 8.5, 9.0, 9.5, 10.0], "epsilon_2": [0.006, 0.02, 0.054, 0.096, 0.149, 0.273, 0.461, 0.691, 0.906]}, "notes_on_the_results": {"remarks": ["HSE06's highest filled and lowest empty levels at Γ, which may be a defect's, lie 6.11, 5.33, 5.71, 5.71 eV apart in the cells. It puts the six levels on each side of the gap 1.12 eV further apart, on average, than r²SCAN does.", "Tauc's line is fitted to the cells' mean r²SCAN spectrum of independent electrons, raised by that much, where α is 30,000 to 200,000 cm⁻¹. α first reaches 10,000 cm⁻¹ at 6.95 eV and 100,000 cm⁻¹ at 8.85 eV.", "The cells' own indices are 1.500, 1.481, 1.487, 1.484, and those cells' mean density is 2.312 g/cm³."]}, "run_times": ["melt and quench on the learned potential PET-MAD-S 1.6, 6 runs (100 atoms): 2,757 to 3,868 s each on 4 vCPUs (Intel Xeon).", "r²SCAN+rVV10 relaxation in VASP, 6 runs (100 atoms): 273 to 364 s each on 16 vCPUs (AMD EPYC, Intel Xeon).", "r²SCAN response to a field in VASP, 4 runs (100 atoms): 958 to 1,609 s each on 16 vCPUs (AMD EPYC, Intel Xeon).", "r²SCAN response to a field in VASP (again, by damped steps, as the Born charges had missed their sum rule), 3 runs (100 atoms): 1,329 to 2,135 s each on 16 vCPUs (AMD EPYC).", "r²SCAN+rVV10 force constants in VASP, 4 runs (100 atoms): 451 to 747 s each on 16 vCPUs (AMD EPYC, Intel Xeon).", "r²SCAN+rVV10 elastic constants in VASP, 6 runs (100 atoms): 650 to 953 s each on 16 vCPUs (AMD EPYC, Intel Xeon).", "HSE06 levels in VASP, 4 runs (100 atoms): 122 to 197 s each on 16 vCPUs (AMD EPYC, Intel Xeon).", "r²SCAN optical spectrum in VASP, 4 runs (100 atoms): 423 to 802 s each on 16 vCPUs (AMD EPYC, Intel Xeon)."]}